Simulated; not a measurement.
{"formula": "BeCoSi2O6", "space_group": "Ibam", "property": "Bader charges", "method": {"name": "r²SCAN+U (U = 2.3 eV on Co), with Bader's analysis of the density", "program": "our DFT code", "known_error": "In our tests on over 100 crystals, our DFT code's and VASP's mean charges of an element differed by 0.01 e in the median, and by about 0.3 e at most, in perchlorates, where our DFT code's match a calculation with all the electrons."}, "notes": ["Sites are numbered by element in the order of the structure's list, and are given only where an element's atoms differ by 0.05 e or more.", "A Bader charge is not an oxidation state: in a salt it's usually smaller, and in an alloy it also counts how the atoms share the space.", "Our own script averages the atoms' charges, and gives any maximum of the density on a bond between two like atoms of a non-metal or metalloid to those atoms.", "The remaining notes are on the crystal's structure and ground state.", "In our tests on oxides, the gap in r²SCAN with a U missed measured ones by 0.5 eV on average, and was about as often too wide as too narrow.", "r²SCAN+U can choose the wrong magnetic order, or give one to a crystal that really has none."], "values": {"mean_charges_e": {"Be": 1.77, "Co": 1.39, "Si": 3.35, "O": -1.64}, "charges_of_unlike_sites_e": {"O1": -1.7, "O2": -1.62}, "mean_basin_volumes_Å3": {"Be": 1.4, "Co": 12.4, "Si": 2.8, "O": 17.3}}, "structure": {"cell": {"a": 5.194, "b": 10.642, "c": 8.894}, "sites": [["Be", "4a", 0, 0, 0.25], ["Co", "4b", 0.5, 0, 0.25], ["Si", "8j", 0.2281, 0.1652, 0], ["O", "8j", 0.0175, 0.2769, 0], ["O", "16k", 0.2039, 0.0809, 0.1504]], "relaxed_in": "r²SCAN+U (U = 2.3 eV on Co)", "starting_structure": "a calculated one from the Alexandria database"}, "ground_state": {"method": "r²SCAN+U", "program": "our DFT code", "energy_above_hull_meV_per_atom": 16, "magnetic_order": "antiferromagnetic"}, "run_times": {"this_property": ["Our DFT code, r²SCAN+U single point with Bader charges (20 atoms, 192 k-points, spin-polarised): 42 s on 16 vCPUs (Intel Xeon)."]}}